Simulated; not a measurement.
{"formula": "Pt7Zn12", "space_group": "Pbam", "property": "Bader charges", "method": {"name": "r²SCAN, with Bader's analysis of the density", "program": "our DFT code", "known_error": "In our tests on over 100 crystals, our DFT code's and VASP's mean charges of an element differed by 0.01 e in the median, and by about 0.3 e at most, in perchlorates, where our DFT code's match a calculation with all the electrons."}, "notes": ["A Bader charge is not an oxidation state: in a salt it's usually smaller, and in an alloy it also counts how the atoms share the space.", "Our own script averages the atoms' charges, and gives any maximum of the density on a bond between two like atoms of a non-metal or metalloid to those atoms.", "Electrons between the atoms, as in an electride, count as an atom's unless the density has a maximum there.", "The values leave out spin–orbit coupling."], "structure": {"cell": {"a": 6.953, "b": 28.817, "c": 2.774}, "sites": [["Pt", "2a", 0, 0, 0], ["Pt", "4g", 0.0058, 0.1442, 0], ["Pt", "4g", 0.0381, 0.7188, 0], ["Pt", "4g", 0.0369, 0.5675, 0], ["Zn", "4h", 0.1236, 0.0713, 0.5], ["Zn", "4h", 0.1309, 0.6433, 0.5], ["Zn", "4h", 0.1399, 0.216, 0.5], ["Zn", "4h", 0.183, 0.492, 0.5], ["Zn", "4h", 0.2278, 0.8006, 0.5], ["Zn", "4h", 0.2547, 0.8986, 0.5]], "relaxed_in": "r²SCAN", "starting_structure": "a measured one from the Crystallography Open Database"}, "values": {"mean_charges_e": {"Pt": -0.89, "Zn": 0.52}, "mean_basin_volumes_Å3": {"Pt": 19.7, "Zn": 11.6}}, "ground_state": {"method": "r²SCAN", "program": "our DFT code", "energy_above_hull_meV_per_atom": 1, "magnetic_order": "none"}, "run_times": {"this_property": ["Our DFT code, r²SCAN single point with Bader charges (38 atoms, 168 k-points): 79 s on 16 vCPUs (AMD EPYC)."]}}